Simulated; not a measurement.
{"formula": "LaP2", "space_group": "Cc", "property": "Seebeck coefficient against doping and temperature", "of": {"carriers": "electrons"}, "method": {"name": "Boltzmann equation at a constant relaxation time, on r²SCAN's bands with spin–orbit coupling", "program": "The DFT code and BoltzTraP2 26.3.1", "known_error": "In our tests on 18 doped crystals with gaps under 1 eV in r²SCAN, it missed 76 measured coefficients by 24 μV/K in the median, and nine in ten by under 100."}, "notes": ["BoltzTraP2 interpolated the bands from 74 k-points that symmetry leaves distinct, and misses further points near the edges by about 4 meV.", "Each mass is that of one parabolic band with as many electrons and the same conductivity or Seebeck coefficient. Those are of the electrons alone, and count the undoped crystal's own among them.", "The values without an axis are for grains of all orientations side by side. In so low a symmetry the axes are the conductivity's principal ones, which are found anew at each doping and temperature.", "While one sign of carrier conducts, the coefficient depends on how the relaxation time changes with energy, and not on its length. The second set of values has scattering in proportion to the density of states, which in doped crystals missed measurements by more, nearly always falling short, and sometimes had the wrong sign.", "Doping only moves the Fermi level in the static crystal's bands, which is crude at 10²¹ per cm³. Phonon drag and polarons are left out, and whether the crystal can be so doped or so heated isn't calculated."], "caution": "Some of these results are doubtful; see the notes after them.", "structure": {"cell": {"a": 12.598, "b": 14.035, "c": 8.88, "beta": 134.65}, "sites": [["La", "4a", 0, 0.0376, 0], ["La", "4a", 0.1034, 0.4572, 0.9107], ["La", "4a", 0.1765, 0.2279, 0.7529], ["La", "4a", 0.3802, 0.1919, 0.5569], ["P", "4a", 0.0638, 0.1332, 0.3556], ["P", "4a", 0.2045, 0.3794, 0.3185], ["P", "4a", 0.2941, 0.129, 0.146], ["P", "4a", 0.3135, 0.0347, 0.9538], ["P", "4a", 0.3213, 0.3722, 0.6551], ["P", "4a", 0.3954, 0.3691, 0.1049], ["P", "4a", 0.4619, 0.2444, 0.3068], ["P", "4a", 0.4651, 0.1152, 0.9607]], "relaxed_in": "r²SCAN", "starting_structure": "a measured one from the Crystallography Open Database"}, "values": {"net_doping_per_cm3": [1e+18, 1e+19, 1e+20, 1e+21], "seebeck_coefficient_microvolt_per_K": {"300 K": [-439, -245, -86, -36], "600 K": [-532, -338, -161, -62], "900 K": [-416, -397, -220, -82]}, "seebeck_coefficient_with_scattering_by_density_of_states_microvolt_per_K": {"300 K": [-388, -199, -48, 14], "600 K": [-470, -275, -92, 20], "900 K": [-386, -321, -136, 9]}, "seebeck_coefficient_by_axis_microvolt_per_K": {"best conducting": {"300 K": [-436, -243, -82, -43], "600 K": [-526, -332, -154, -69], "900 K": [-424, -392, -216, -87]}, "second": {"300 K": [-439, -246, -86, -27], "600 K": [-533, -339, -161, -51], "900 K": [-418, -396, -216, -73]}, "third": {"300 K": [-442, -249, -91, -35], "600 K": [-542, -349, -174, -63], "900 K": [-399, -409, -233, -86]}}, "conductivity_over_relaxation_time_1e18_per_ohm_m_s": {"300 K": [0.044, 0.44, 4.0, 23], "600 K": [0.039, 0.39, 3.6, 21], "900 K": [0.079, 0.33, 3.0, 18]}, "conductivity_over_relaxation_time_by_axis_1e18_per_ohm_m_s": {"best conducting": {"300 K": [0.058, 0.58, 5.2, 29], "600 K": [0.051, 0.5, 4.5, 26], "900 K": [0.096, 0.41, 3.6, 23]}, "second": {"300 K": [0.048, 0.47, 4.4, 22], "600 K": [0.043, 0.43, 3.9, 20], "900 K": [0.087, 0.36, 3.2, 18]}, "third": {"300 K": [0.026, 0.26, 2.5, 18], "600 K": [0.024, 0.24, 2.3, 16], "900 K": [0.053, 0.22, 2.0, 14]}}, "undoped_seebeck_coefficient_microvolt_per_K": {"600 K": -371, "900 K": -360}, "undoped_seebeck_coefficient_with_scattering_by_density_of_states_microvolt_per_K": {"600 K": -439, "900 K": -362}, "undoped_seebeck_coefficient_by_axis_microvolt_per_K": {"best conducting": {"600 K": -376, "900 K": -368}, "second": {"600 K": -428, "900 K": -373}, "third": {"600 K": -274, "900 K": -327}}, "undoped_conductivity_over_relaxation_time_1e18_per_ohm_m_s": {"600 K": 0.0031, "900 K": 0.063}, "undoped_conductivity_over_relaxation_time_by_axis_1e18_per_ohm_m_s": {"best conducting": {"600 K": 0.0038, "900 K": 0.077}, "second": {"600 K": 0.0033, "900 K": 0.069}, "third": {"600 K": 0.0021, "900 K": 0.043}}, "undoped_carriers_of_each_sign_per_cm3": {"600 K": 5.8e+16, "900 K": 1.6e+18}, "fermi_level_above_the_conduction_band_bottom_eV": {"300 K": [-0.07, 0.0, 0.11, 0.35], "600 K": [-0.19, -0.07, 0.08, 0.33], "900 K": [-0.29, -0.17, 0.03, 0.3]}, "conductivity_mass_in_electron_masses": {"300 K": [0.64, 0.65, 0.7, 1.2], "600 K": [0.72, 0.72, 0.79, 1.4], "900 K": [0.88, 0.88, 0.95, 1.6]}, "seebeck_mass_in_electron_masses": {"300 K": [0.65, 0.65, 0.65, 1.2], "600 K": [0.69, 0.69, 0.73, 1.1], "900 K": [0.78, 0.78, 0.82, 0.96]}, "highest_power_factor_over_relaxation_time_1e10_W_per_m_K2_s": {"300 K": 3.5, "600 K": 10, "900 K": 17}, "doping_at_that_power_factor_per_cm3": {"300 K": 6e+20, "600 K": 4e+20, "900 K": 3e+20}, "seebeck_coefficient_at_that_power_factor_microvolt_per_K": {"300 K": -46, "600 K": -93, "900 K": -145}, "with_a_coefficient_of_at_least_100_microvolt_per_K": {"highest_power_factor_over_relaxation_time_1e10_W_per_m_K2_s": {"300 K": 3.4, "600 K": 10}, "doping_at_that_power_factor_per_cm3": {"300 K": 4e+19, "600 K": 3e+20}, "seebeck_coefficient_at_that_power_factor_microvolt_per_K": {"300 K": -141, "600 K": -101}}, "gap_of_these_bands_eV": 0.73}, "ground_state": {"method": "r²SCAN", "program": "dft", "energy_above_hull_meV_per_atom": 0, "magnetic_order": "none"}, "notes_on_the_results": {"notes": ["The undoped crystal's own electrons and holes change the coefficient by 10 μV/K or more up to 10¹⁸ per cm³ at 900 K, and the second set's often at heavier doping and lower temperature too. Those values hang on the gap, and on giving electrons and holes the same relaxation time. r²SCAN usually makes a gap too narrow. HSE06 gives these bands a gap of 1.02 eV.", "The bands have a gap of 0.73 eV, against a gap of 0.73 eV without spin–orbit coupling. r²SCAN puts empty f bands too low and filled ones too high, so these results would be unreliable if the narrow f bands of La lay near a band edge, which this calculation doesn't tell.", "Within 0.3 eV of their bottom, the conduction bands have minima at the zone-boundary point k = (0, 1, 0) (one valley) and at a point near k = (0.2, 1, −0.2) (2 valleys, 0.22 eV higher). Here k is in the reciprocal axes of the conventional cell. Valleys with a barrier of under 15 meV between them count as one.", "The undoped values hang on the gap, and the coefficient above all on the assumption that electrons and holes have the same relaxation time. At 600 K they hold only for a perfect crystal, since a real one's defects can outnumber so few carriers. At 300 K the gap is too wide for the sums to give them.", "The highest power factor is sought among the dopings of 10¹⁷ to 10²¹ per cm³ that give the coefficient the carriers' own sign, and leave the Fermi level within 0.5 eV of the gap. At 300 and 600 K its coefficient is under 100 μV/K in size, so the carriers' own conduction of heat would leave a poor thermoelectric.", "The remaining notes are on the crystal's structure and ground state.", "At its size, the gap in r²SCAN is typically 20 to 40% too narrow, by our tests, and can be under half the real one."]}, "run_times": {"this_property": ["r²SCAN+SOC single point with band energies, 3 runs (24 atoms, 36 k-points): from 3.1 min (bands at 17 k-points) to 18 min (bands at 69 k-points) on 16 vCPUs (AMD EPYC), summing to 31 min.", "BoltzTraP2, band interpolation and Boltzmann transport (24 atoms, 34 bands, 74 irreducible k-points): 8 s on 4 vCPUs (AMD EPYC).", "BoltzTraP2, band interpolation and search for valleys (24 atoms, 34 bands, 74 irreducible k-points): 3 s on 4 vCPUs (AMD EPYC).", "Together these used 8.2 vCPU-hours."]}}